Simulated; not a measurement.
{"formula": "Ba3Sr3As4P2", "space_group": "P-62m", "property": "refractive index and optical absorption", "method": {"name": "r²SCAN+rVV10 by independent particles, moved to HSE06's gap, without excitons, local fields, phonons or spin–orbit coupling", "program": "dft", "known_error": "In our tests on 54 crystals with direct gaps over 1.2 eV, it missed the refractive index measured below the gap by 3% on average, while Abbe numbers were about a quarter too high, and absorption near the edge was often only half the measured."}, "notes": ["Local fields, which are strong in a molecule or a molecular ion, would lower the index most along its bonds, and can halve the birefringence."], "caution": "Some of these results are doubtful; see the notes after them.", "structure": {"cell": {"a": 8.37, "c": 6.387}, "sites": [["Ba", "3f", 0.3568, 0, 0], ["Sr", "3g", 0.6979, 0, 0.5], ["As", "4h", "1/3", "2/3", 0.3048], ["P", "2e", 0, 0, 0.1809]], "relaxed_in": "r²SCAN+rVV10", "starting_structure": "a calculated one from the Open Quantum Materials Database"}, "values": {"refractive_index_at_long_wavelengths": 2.69, "electronic_permittivity": 7.24, "refractive_index_at_589_nm": 3.31, "refractive_index_at_589_nm_by_polarisation": {"across c": 2.91, "along c": 4.0}, "birefringence_at_long_wavelengths": 0.479, "birefringence_at_589_nm": 1.089, "abbe_number": null, "onset_of_direct_absorption_at_1_per_μm_eV": 1.7, "onset_above_band_gap_eV": 0.75, "onset_of_direct_absorption_at_10_per_μm_eV": 2.08, "direct_absorption_at_589_nm_per_μm": 11, "efficiency_of_an_ideal_solar_cell_0.5_μm_thick_by_direct_absorption_percent": 15.0}, "ground_state": {"method": "r²SCAN+rVV10", "program": "dft", "energy_above_hull_meV_per_atom": 19, "magnetic_order": "none"}, "notes_on_the_results": {"notes": ["Every transition is moved up by 0.42 eV, which makes the least direct gap 1.32 eV, as in HSE06. The band gap in HSE06 is 0.95 eV, and without phonons nothing is absorbed between the two.", "The transition across r²SCAN+rVV10's least direct gap, at A, is weak: its Kane energy 2|p|²/m is 0.12 eV, as a mean over polarisations (0.17 across c and 0.00 along c). That is summed over the 2 transitions within about 0.03 eV of the lowest. The first transition at that point whose mean Kane energy is 1 eV or more lies 1.69 eV higher.", "Direct absorption that is under 1 per μm, but can still matter in a thick piece, begins at the least direct gap of 1.32 eV.", "The polarisations' onsets lie close together: their spread, from where one reaches 1 per μm to where all do, is 0.02 eV.", "Up to 8 eV, the mean ε₂, smoothed, has peaks of 4.6 at 2.3 eV, 10 at 4.2 eV and 10 at 5.0 eV.", "Light of 589 nm lies above the direct gap, so the index there is the real part of a complex one, which we haven't tested and which can change fast with the wavelength. The mean index doesn't rise from 656 nm to 486, where it is 3.21 and 2.76, so it has no Abbe number.", "Sunlight (AM1.5G) offers 50.9 mA/cm² above the band gap of 0.95 eV, of which a film 500 nm thick on a mirror, with no reflection at its front, absorbs 25.3 by direct transitions. With only the radiative loss of a perfect absorber with that gap, a film's efficiency would be 15.0%. With so indirect a gap a real film also absorbs with a phonon's help, as silicon does, and could be far more efficient.", "Spin–orbit coupling, which is left out, narrows the band gap by 0.07 eV, and may move the onsets by as much.", "The onsets share the error of HSE06's gap. In our tests on 27 semiconductors to which it gave under 1 eV, HSE06 missed the measured gap by 0.2 eV on average.", "The remaining notes are on the crystal's structure and ground state.", "At its size, the gap in r²SCAN+rVV10 is typically 20 to 40% too narrow, by our tests, and can be under half the real one."]}, "run_times": {"this_property": ["HSE06 single point with band energies (12 atoms, 80 k-points, bands at 4 k-points): 94 s on 16 vCPUs (AMD EPYC).", "r²SCAN+rVV10 single point with independent-particle optics, 2 runs (12 atoms, 150 k-points): 58 s (1 k-point for the optics, 50 empty bands) and 16 min (98 empty bands) on 4 vCPUs (AMD EPYC).", "Together these used 92 vCPU-minutes."]}}